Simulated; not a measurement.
{"formula": "La3NiSi3", "space_group": "Imm2", "property": "surface energy and work function", "of": {"face": "(1 0 1)", "terminations": ["Si, with La at 0.52 Å, Si at 1.06 Å, La at 1.80 Å and Ni at 2.25 Å beneath it as cut", "La, with Si at 0.51 Å and Ni at 1.00 Å beneath it as cut"]}, "method": {"name": "r²SCAN on a slab", "program": "dft", "known_error": "In our r²SCAN tests on four faces of Fe and Ni, work functions were 0.25 to 1.0 eV too low, and Fe's mean surface energy matched measurement; other magnets' are untested."}, "notes": ["The slab was started in the crystal's magnetic order, and no other was tried at the face.", "The surface stress is rough: in our test on one face of a metal, it went from 0.8 to 1.9 N/m with the mesh and the thickness.", "The cut breaks 16.9 La–Si (3.13 to 3.39 Å), 9.7 La–La (3.87 to 3.96 Å), 4.8 La–Ni (3.25 Å), 2.4 Ni–Si (2.35 Å) and 2.4 Si–Si (2.51 Å) bonds per nm², for the two new faces together.", "The slab's two sides differ, so its energy and stress are their means, and any pair of numbers is in the order of the terminations.", "The slab is bare and stoichiometric. A learned potential (PET-OMat) chose its cut and starting positions, from which r²SCAN relaxed it, with its middle held. A reconstruction may have been missed, and no other thickness was tried."], "caution": "The crystal's structure or ground state is in some doubt; see the notes after the results.", "values": {"mean_surface_energy_J_per_m2": 1.16, "work_function_eV": [3.36, 2.8], "mean_tensile_surface_stress_averaged_over_directions_N_per_m": 0.9, "outer_atoms_move_out_from_slab_middle_A": [{"Si": -0.24}, {"La": -0.03}]}, "structure": {"cell": {"a": 4.088, "b": 4.414, "c": 18.307}, "sites": [["La", "2a", 0, 0, 0], ["La", "2a", 0, 0, 0.3647], ["La", "2b", 0, 0.5, 0.6797], ["Ni", "2b", 0, 0.5, 0.1131], ["Si", "2a", 0, 0, 0.5499], ["Si", "2a", 0, 0, 0.8166], ["Si", "2b", 0, 0.5, 0.2373]], "relaxed_in": "r²SCAN", "starting_structure": "a calculated one from the Materials Project", "slab": {"atoms": 21, "thickness_A": 12.0, "surface_cell": {"a": 4.41, "b": 9.63, "gamma": 103.2}}}, "ground_state": {"method": "r²SCAN", "program": "dft", "energy_above_hull_meV_per_atom": 27, "magnetic_order": "ferromagnetic", "kind_of_order_is_decided_in_this_method": false}, "notes_on_the_results": {"notes": ["Another cut of this face gives 1.16 J/m², as the mean of its two sides.", "The remaining notes are on the crystal's structure and ground state.", "Learned potentials relaxed some other structures of this formula and put them higher, and DFT didn't calculate them, so one may still be lower.", "The magnetic order is undecided, since a rougher run with opposed spins, which are slight within the atomic spheres, ended near or below parallel spins and wasn't followed up. DFT often gives a metal weak moments that the real one lacks, so this one's may not be real."]}, "run_times": {"this_property": ["The learned potential PET-OMat, first guess at the structure, which DFT may not use (7 atoms): 7 s on 4 vCPUs (AMD EPYC).", "The learned potential PET-OMat, screening and relaxations of candidate slabs, 3 runs (at most 96 atoms): from 47 s (1 face) to 2.3 min (13 faces) on 16 vCPUs (AMD EPYC), summing to 3.9 min.", "r²SCAN relaxation in a fixed cell, 5 runs (spin-polarised, cell with vacuum): from 42 s (14 atoms, 81 k-points, 4 steps) to 5.0 min (21 atoms, 36 k-points, 6 steps) on 16 vCPUs, summing to 15 min.", "r²SCAN single point, 8 runs (spin-polarised): from 49 s (14 atoms, 182 k-points, cell with vacuum) to 12 min (21 atoms, 78 k-points, cell with vacuum) on 16 vCPUs, summing to 33 min.", "Together these used 14 vCPU-hours.", "These runs were for 5 cuts of its faces together."]}}